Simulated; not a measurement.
{"formula": "ZnBeS2", "space_group": "Pmc2_1", "property": "spin–orbit splittings at the band edges", "method": {"name": "r²SCAN with spin–orbit coupling", "program": "dft", "known_error": "In our tests on 11 semiconductors with no atom heavier than tellurium, r²SCAN's split-off energies were typically 5% under the measured ones (in Carrier and Wei, arXiv:cond-mat/0403409), while its gaps are usually too narrow, and its spin splittings have had only one test against measurement (Sakano et al., arXiv:1205.3005)."}, "notes": ["The bands, and so the gap, were made self-consistent with spin–orbit coupling, with no atom moved.", "Coordinates of k are in the reciprocal axes of the conventional cell.", "The remaining notes are on the crystal's structure and ground state.", "The gap in r²SCAN is typically 20 to 30% too narrow, by our tests."], "structure": {"cell": {"a": 3.6, "b": 6.298, "c": 5.957}, "sites": [["Zn", "2a", 0, 0.1715, 0], ["Be", "2b", 0.5, 0.34, 0.4966], ["S", "2a", 0, 0.1832, 0.3899], ["S", "2b", 0.5, 0.3545, 0.853]], "relaxed_in": "r²SCAN", "starting_structure": "a calculated one from the Alexandria database"}, "values": {"r²SCAN_gap_without_the_coupling_eV": 3.7, "r²SCAN_gap_with_the_coupling_eV": 3.7, "valence_top_at": "Γ", "conduction_bottom_at": "zone-boundary point k = (0.5, 0.5, 0)", "valence_spin_splitting_meV": 0, "valence_spin_splitting_coefficient_α_eV_Å": "under 0.05", "conduction_spin_splitting_meV": 0, "conduction_spin_splitting_coefficient_α_eV_Å": "under 0.05"}, "ground_state": {"method": "r²SCAN", "program": "dft", "energy_above_hull_meV_per_atom": 26, "magnetic_order": "none"}, "notes_on_the_results": {"notes": ["Without the coupling, neither edge is a threefold level that lies clear of the other bands, so no split-off energy is given.", "Spins at the valence edge: the band's two branches lie within 1 meV of each other. Near Γ they have no splitting that is linear in k, or one with a coefficient under 0.05 eV Å.", "Spins at the conduction edge: the band's two branches lie within 1 meV of each other. Near the zone-boundary point k = (0.5, 0.5, 0) they have no splitting that is linear in k, or one with a coefficient under 0.05 eV Å."]}, "run_times": {"this_property": ["r²SCAN+SOC single point with band energies (8 atoms, 72 k-points, with a search for the band edges): 38 s on 16 vCPUs (AMD EPYC)."]}}